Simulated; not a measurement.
{"formula": "Ra2H2Po", "space_group": "I4/mmm", "property": "electric field gradients and quadrupole couplings", "method": {"name": "r²SCAN+rVV10", "program": "dft", "known_error": "In our tests on 74 crystals, 83 quadrupole couplings of various elements lay typically 10% from the measured ones, and within 25% four times in five, though small ones can be far off."}, "notes": ["The gradients are for atoms at rest. Vzz is the tensor's principal value of largest size. A coupling is the size of eQVzz/h, for the isotope's tabulated quadrupole moment Q (Stone, IAEA, INDC(NDS)-0833, 2021).", "Spin–orbit coupling is left out, which can move the gradients at and beside Po. In our tests it moved some heavy elements' by next to nothing, and Bi's in Bi₂Se₃ by over half.", "We haven't compared a gradient at Ra and Po with measurement, so the known error doesn't cover it.", "Our tests had no ²H.", "The remaining notes are on the crystal's structure and ground state.", "Nearly all the compounds of Po and Ra from which the hull is built are copies of like elements' compounds, so a missing competing phase is likelier than usual.", "Without spin–orbit coupling, the gap in r²SCAN+rVV10 of a compound of Pb, Bi or Po can be far wider than the real one, as it is in PbTe and Bi₂Te₃.", "With spin–orbit coupling a gap in r²SCAN+rVV10 is usually too narrow, so it needn't be nearer the real one than the gap without."], "values": {"sites": {"Ra": {"Vzz_1e21_V_per_m2": 12.5, "asymmetry": 0.0}, "H": {"Vzz_1e21_V_per_m2": -0.015, "asymmetry": 0.0, "Vzz_axis": "along c", "isotope": "2H", "quadrupole_coupling_size_MHz": 0.0011, "highest_NQR_line_MHz": 0.0008}, "Po": {"Vzz_1e21_V_per_m2": 13.5, "asymmetry": 0.0}}}, "structure": {"cell": {"a": 4.577, "c": 14.289}, "sites": [["Ra", "4e", 0, 0, 0.357], ["H", "4d", 0, 0.5, 0.25], ["Po", "2a", 0, 0, 0]], "relaxed_in": "r²SCAN+rVV10", "starting_structure": "a guess, made by putting other elements into another crystal's structure, with its cell estimated from like compounds, by learned potentials and a fit to DFT's volumes"}, "ground_state": {"method": "r²SCAN+rVV10", "program": "dft", "energy_above_hull_meV_per_atom": 0, "magnetic_order": "none"}, "run_times": {"this_property": ["r²SCAN+rVV10 single point with electric field gradients (5 atoms, 243 k-points): 10 s on 4 vCPUs (Intel Xeon)."]}}